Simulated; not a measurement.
{"film": "amorphous In–Ga oxide (In:Ga = 2:1)", "defect": "an oxygen vacancy", "method": "Plane-wave PAW DFT in VASP 6.6.1, with the potentials In_d, Ga_d_GW, Zn, O and H, at 450 eV, in a periodic amorphous cell of about 72 metal atoms, made self-consistent at the one k-point (¼, ¼, ¼). Each run begins with a rough one in PBEsol, which in a charged cell gives a BRMIX warning, as it starts from neutral atoms. Every run is a single point at a structure that r²SCAN relaxed in our DFT code, in a cell that a learned potential had quenched. A defect's structure is a minimum from a search about one site. It needn't be the lowest there, nor its charge the stable one. The cell has one defect for about 100 O, and a uniform background cancels any charge. Its O are matched to the perfect film's by the least movement, which also names any vacant site, and a distance from the defect is from the nearest of that site and its H. The O K edge is the absorption of X-rays by one O's 1s electron, in the dipole approximation, as the mean of three polarisations. The cell is made self-consistent, without spin, with a whole 1s electron or half of one taken from that O and from the cell, in the meta-GGA r²SCAN or LAK. With that density held, the empty levels are found at four special k-points. A line's energy is its level, plus the cost in total energy of the whole hole in the same functional, plus one constant for each method, which puts crystalline ZnO's highest peak at 537.6 eV, the median of seven published spectra, which span 1.1 eV. Lines are Gaussians, 1 eV wide at half height, and there are no vibrations or excitations of a second electron. Everything is for 528 to 548 eV. The edge is where the cross-section first reaches 0.25 Mb, the mean energy is weighted by it, and a peak is a maximum that stands out by 3% of the highest. An initial-state shift is the depth of r²SCAN's 1s level with no hole, less the mean in the perfect cell. For that, the levels of the half of the atoms that lie furthest from the defect are aligned with the perfect cell's. The O is the hydroxyl's, or at a vacancy the one within 4 Å whose level the vacancy changes most, up or down. It's compared with the O at the same site of the perfect film. A film's spectrum would be the mean over all its O. The initial-state shifts aren't corrected for the charged defect's periodic images or background. In, Ga and Zn count as bonded to O within 2.65, 2.35 and 2.5 Å, and to H within 2.45, 2.2 and 2.25, and H to O within 1.3.", "film's_making": "The film is modelled by 8 cubic, periodic and stoichiometric cells of 180 atoms, with no surface and no hydrogen of their own. A learned potential cooled each from a melt, at 10 K/ps from 1,900 to 700 K, at no pressure. r²SCAN relaxed the cells to zero pressure, though a cube keeps a shear stress of about 1 GPa, and aged them: it put a vacancy (neutral, and +2) or a proton at each O, or a hydride beside each metal atom, relaxed, undid that and relaxed again, and kept any form that was over 0.04 eV lower with no O–O or metal–metal bond. A wider search can still find lower ones. A sputtered or ALD film isn't made so, and its structure may differ.", "known_errors": "At three sites in r²SCAN with a whole hole, a 3×3×3 mesh in place of the four k-points changed the cross-section by 1% on average, and moved the edge and peaks by at most 0.1 eV, though a faint peak can come or go. No larger cell was tried, and no second code has repeated a spectrum.", "lab_check": "Six measured peaks of crystalline β-Ga₂O₃, In₂O₃ and Mg(OH)₂ were compared with our nearest ones. On the scale that we had fixed beforehand, from the highest peaks of ZnO and MgO, r²SCAN's with a whole hole were 1.0 eV off on average, or 30% of the peaks' spacing, which misses our bar of 15%. That matched different peaks of MgO, so after seeing the spectra we set the scale here on ZnO alone. On it the miss is 0.5 eV (15%) with a whole hole in either functional, which is no fresh test. Half a hole does as well on the oxides, but gives no separate first peak in the hydroxide. The heights weren't checked, and we found no measured spectrum of a film like these or of a defect.", "series": "O K edges: oxygen vacancies in amorphous In–Ga oxide (In:Ga = 2:1)", "cell": {"name": "cell 5, site 131", "atoms_with_no_defect": "In48 Ga24 O108", "side_Å": 13.2, "film's_density_g/cm³": 6.44}, "charge": "+2", "metals_about_the_vacant_site_in_the_perfect_film": "In2Ga2", "atoms_within_4_Å_of_the_defect_or_described_below,_by_their_numbers_in_this_cell,_xyz_in_Å": "the vacant site: 0.00 0.00 0.00; O 84: -0.17 1.97 0.43; O 129: 0.01 -2.14 -0.10; Ga 59: -0.95 -1.53 1.40; Ga 68: 0.29 -1.43 -1.82; In 6: -2.01 1.17 -0.44; In 28: 1.33 0.92 1.74; O 95: -0.95 -0.10 -2.22; O 104: -2.44 -0.70 0.72; O 125: 0.08 -0.57 2.62; O 137: 2.60 -0.51 0.68; O 169: 1.76 -0.85 -2.80; O 141: 2.71 2.18 0.69; In 27: 1.25 3.35 -0.53; O 77: -1.64 2.60 -1.92; In 21: -0.32 1.76 -3.24; O 81: 1.45 2.49 -2.36; O 175: 0.25 2.23 3.07; O 88: -0.73 -3.11 2.39", "about_this_form": ["A wider search in r²SCAN has since found a lower form at this site and charge."], "O": "atom 84", "is": "the most changed O within 4 Å", "neighbours_(and_how_many_O_each_metal_has)": "In at 2.19 Å (6 O), In at 2.20 Å (5 O), In at 2.25 Å (6 O), In at 2.30 Å (6 O)", "from_the_defect_Å": 2.02, "in_the_perfect_film": "In at 2.07 Å (5 O), In at 2.11 Å (7 O), In at 2.27 Å (7 O), In at 2.42 Å (6 O)", "moved_from_there_Å": 1.03, "initial-state_shift_in_r²SCAN_eV": 0.29, "of_which_the_change_from_the_perfect_film_eV": 0.85, "absorption_in_the_perfect_film": {"cross-section_in_Mb_at_every_0.5_eV_from_528_eV": {"r²SCAN, whole hole": "0.00 0.00 0.00 0.00 0.02 0.07 0.17 0.37 0.58 0.78 0.92 0.84 0.62 0.46 0.39 0.47 0.60 0.69 0.69 0.67 0.75 0.81 0.78 0.76 0.68 0.57 0.49 0.44 0.42 0.36 0.35 0.40 0.45 0.50 0.47 0.39 0.36 0.35 0.31 0.30 0.33", "r²SCAN, half a hole": "0.00 0.00 0.01 0.02 0.05 0.12 0.23 0.37 0.57 0.86 1.03 0.93 0.69 0.48 0.46 0.56 0.67 0.71 0.69 0.76 0.90 0.93 0.94 0.94 0.86 0.74 0.65 0.58 0.48 0.43 0.46 0.50 0.55 0.57 0.50 0.46 0.44 0.39 0.36 0.39 0.39", "LAK, whole hole": "0.00 0.00 0.00 0.01 0.03 0.08 0.19 0.38 0.57 0.74 0.87 0.81 0.62 0.46 0.39 0.46 0.58 0.65 0.64 0.64 0.71 0.77 0.74 0.73 0.66 0.56 0.48 0.43 0.41 0.36 0.34 0.39 0.45 0.50 0.46 0.38 0.36 0.35 0.31 0.30 0.32"}, "peaks_in_eV_(and_Mb)": {"r²SCAN, whole hole": "533.1 (0.93), 536.7 (0.71), 538.5 (0.81), 544.6 (0.50)", "r²SCAN, half a hole": "533.0 (1.04), 539.2 (0.95), 544.3 (0.58)", "LAK, whole hole": "533.1 (0.87), 536.6 (0.66), 538.5 (0.77), 544.5 (0.50)"}, "edge_eV": {"r²SCAN, whole hole": 531.22, "r²SCAN, half a hole": 531.07, "LAK, whole hole": 531.18}, "mean_energy_eV": {"r²SCAN, whole hole": 538.57, "r²SCAN, half a hole": 538.71, "LAK, whole hole": 538.58}}, "absorption_with_the_defect": {"cross-section_in_Mb_at_every_0.5_eV_from_528_eV": {"r²SCAN, whole hole": "0.00 0.00 0.00 0.00 0.00 0.03 0.11 0.33 0.67 1.06 1.37 1.29 0.82 0.46 0.37 0.39 0.45 0.55 0.66 0.70 0.71 0.69 0.65 0.61 0.57 0.51 0.45 0.40 0.35 0.31 0.29 0.29 0.28 0.28 0.30 0.32 0.33 0.33 0.31 0.33 0.34", "r²SCAN, half a hole": "0.00 0.00 0.00 0.00 0.02 0.07 0.18 0.36 0.58 0.99 1.52 1.57 1.06 0.66 0.51 0.47 0.52 0.61 0.74 0.85 0.87 0.86 0.81 0.77 0.72 0.64 0.57 0.51 0.45 0.39 0.36 0.34 0.32 0.33 0.35 0.36 0.36 0.34 0.33 0.35 0.36", "LAK, whole hole": "0.00 0.00 0.00 0.00 0.01 0.03 0.13 0.37 0.71 1.07 1.34 1.24 0.79 0.46 0.37 0.38 0.43 0.53 0.63 0.66 0.66 0.63 0.61 0.58 0.55 0.50 0.45 0.40 0.35 0.31 0.29 0.29 0.29 0.28 0.30 0.32 0.33 0.32 0.31 0.32 0.34"}, "peaks_in_eV_(and_Mb)": {"r²SCAN, whole hole": "533.2 (1.41), 537.9 (0.71)", "r²SCAN, half a hole": "533.3 (1.64), 537.9 (0.87)", "LAK, whole hole": "533.1 (1.36), 537.8 (0.66)"}, "edge_eV": {"r²SCAN, whole hole": 531.35, "r²SCAN, half a hole": 531.21, "LAK, whole hole": 531.28}, "mean_energy_eV": {"r²SCAN, whole hole": 537.92, "r²SCAN, half a hole": 537.95, "LAK, whole hole": 537.91}}, "change_from_the_perfect_film_eV": {"edge": {"r²SCAN, whole hole": 0.13, "r²SCAN, half a hole": 0.15, "LAK, whole hole": 0.1}, "mean energy": {"r²SCAN, whole hole": -0.65, "r²SCAN, half a hole": -0.76, "LAK, whole hole": -0.67}}, "run_times": ["r²SCAN ground state, with core levels and field gradients, in VASP, 2 runs (179 to 180 atoms): 663 to 672 s each on 16 vCPUs (AMD EPYC).", "r²SCAN single point with a core hole, and its absorption at that density, in VASP, 2 runs (179 to 180 atoms): 3,133 to 3,416 s each on 16 vCPUs (AMD EPYC, Intel Xeon).", "r²SCAN single point with half a core hole, and its absorption at that density, in VASP, 2 runs (179 to 180 atoms): 3,388 to 4,154 s each on 16 vCPUs (AMD EPYC, Intel Xeon).", "LAK single point with a core hole, and its absorption at that density, in VASP, 2 runs (179 to 180 atoms): 2,585 to 2,726 s each on 16 vCPUs (AMD EPYC).", "LAK ground state, with core levels and field gradients, in VASP, 2 runs (179 to 180 atoms): 871 to 1,125 s each on 16 vCPUs (AMD EPYC)."]}